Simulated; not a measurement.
{"formula": "CdZn3Te4", "space_group": "P-43m", "property": "point defect", "of": {"defect": "Li on Zn's site"}, "method": {"name": "r²SCAN+rVV10 supercell at one k-point, searched from several starting structures in PBEsol, corrected for its size, and set against HSE06's band edges", "program": "VASP 6.6.1, with our DFT code for the band edges and the permittivity, and pydefect 0.10.1 for the correction", "known_error": "Twenty-four acceptors' levels were 0.26 eV from measured ones on average, and mostly too deep; formation energies were 0.5 eV off for Schottky and Frenkel pairs, nearly all in halides, and a like calculation of neutral oxygen vacancies was 0.8 eV off."}, "notes": ["Charges from +1 to −1 were calculated, in a supercell of 48 atoms whose images lie 10.7 Å apart. There, at one mean-value k-point, away from Γ, VASP relaxed seven defect structures with PBEsol, and then, with r²SCAN+rVV10, the best at each charge that the defect held. A relaxation stops, often at its first step in the second functional, once it is predicted to gain under 4 meV more in the first or 8 meV in the second, and that gain is counted. One that runs out of steps may have up to 50 meV left. The size correction (after Kumagai and Oba) uses a static permittivity of 10.5.", "Only the nearest neighbours are listed, so longer bonds may be left out.", "The remaining notes are on the crystal's structure and ground state.", "The gap in r²SCAN+rVV10 is typically 20 to 30% too narrow, by our tests.", "With spin–orbit coupling a gap in r²SCAN+rVV10 is usually too narrow, so it needn't be nearer the real one than the gap without."], "caution": "Some of these results are doubtful; see the notes after them.", "structure": {"cell": {"a": 6.192}, "sites": [["Cd", "1a", 0, 0, 0], ["Zn", "3c", 0, 0.5, 0.5], ["Te", "4e", 0.2598, 0.2598, 0.2598]], "relaxed_in": "r²SCAN+rVV10", "starting_structure": "an ordered model of a disordered alloy, made by putting other elements into a structure from the Materials Project or the Crystallography Open Database and relaxing it with the learned potential PET-OMat"}, "values": {"host_band_gap_eV": 2.04, "stable_charges": [0, -1], "transition_levels": [{"charges": "0/-1", "above_valence_band_eV": 0.08, "below_conduction_band_eV": 1.96, "kind": "shallow acceptor"}], "formation_energy_with_fermi_level_at_valence_band_top_eV": {"0": 0.85, "-1": 0.93}, "formation_energy_with_fermi_level_in_mid_gap_eV": -0.09, "growth_for_these_energies": {"favours_the_defect": "most", "chemical_potentials_from_elements_at_0_K_eV": {"Li": -1.77, "Zn": -1.07}, "in_equilibrium_with": ["the phases into which the crystal would decompose, in its place", "elemental Te", "solid CdTe from the Materials Project", "solid Li₂Te from the Materials Project"]}}, "ground_state": {"method": "r²SCAN+rVV10", "program": "our DFT code", "energy_above_hull_meV_per_atom": 11, "magnetic_order": "none"}, "notes_on_the_results": {"notes": ["Aligned by the mean electrostatic potential, HSE06's valence-band top lies 0.25 eV below r²SCAN+rVV10's, and its conduction-band bottom 0.23 eV above r²SCAN+rVV10's, whose gap is 1.57 eV with the supercell's settings. These values leave out spin–orbit coupling, which narrows the ground state's gap by 0.27 eV. Unless it is said below, a deep level stays put while those edges move, so its depth changes by that edge's shift.", "The level (0/−1) is shallow: no deeper state of its hole was found by a search that began in PBEsol, and a hydrogen-like model with a calculated band mass of 0.63 free-electron masses binds it by roughly 0.078 eV.", "At a charge of −1, it has 4 Te at 2.69 Å, where Zn had 4 Te at 2.65 Å.", "These energies put the crystal 11 meV per atom above its competing phases of other formulas, which is within the functional's error, so it is taken as level with them, which narrows the chemical potentials' range or fixes them.", "With the Fermi level at the valence-band top, the formation energy is 1.70 eV at a charge of +1. By these runs that charge is never stable, and in a larger cell the defect may not keep it.", "With the Fermi level less than 1.11 eV below the conduction-band bottom its energy is below zero, so it would form until it had pushed the Fermi level back."]}, "run_times": {"this_property": ["Our DFT code, r²SCAN single point, 2 runs (8 atoms): 6 s (54 k-points) and 10 s (256 k-points) on 4 vCPUs (AMD EPYC).", "Our DFT code, r²SCAN single point with band energies, 3 runs (8 atoms): from 6 s (5×5×5 k-mesh, bands at 4 k-points) to 10 s (54 k-points, bands at 19 k-points) on 4 vCPUs (AMD EPYC), summing to 25 s.", "Our DFT code, HSE06 single point with band energies (8 atoms, 54 k-points, bands at 1 k-point): 18 s on 16 vCPUs (AMD EPYC).", "Our DFT code, r²SCAN DFPT Γ-point phonons, permittivity and Born charges with their ground state (8 atoms, 54 k-points, 6×6×6 k-mesh for the density and further k-points of its own for the field's response): 75 s on 4 vCPUs (AMD EPYC).", "pydefect, finite-size charge corrections, 6 runs: 2 to 3 s each on 4 vCPUs (AMD EPYC), summing to 14 s.", "Its runs, timed or not, include those on the perfect crystal, and any on an element, but not those behind its hull of competing phases."]}}